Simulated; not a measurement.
{"formula": "Cs2PuO5", "space_group": "P4/mmm", "property": "spin–orbit splittings at the band edges", "method": {"name": "r²SCAN with spin–orbit coupling", "program": "dft", "known_error": "In our tests on 11 semiconductors with no atom heavier than tellurium, r²SCAN's split-off energies were typically 5% under the measured ones (in Carrier and Wei, arXiv:cond-mat/0403409), while its gaps are usually too narrow, and its spin splittings have had only one test against measurement (Sakano et al., arXiv:1205.3005)."}, "notes": ["The bands, and so the gap, were made self-consistent with spin–orbit coupling, with no atom moved.", "The crystal has an inversion, which with time reversal keeps every level twofold, so no band's spins are split.", "The remaining notes are on the crystal's structure and ground state.", "Another structure of this formula, one from Alexandria in space group P4/mmm too, with much the same sites, lies 9 meV per atom below the crystal.", "The ground state's two gaps alone don't show whether spin–orbit coupling has inverted the bands.", "Where empty 5f levels set the gap, that in r²SCAN+rVV10 can be far narrower than a hybrid functional's, and we haven't tested it against measurement.", "With spin–orbit coupling a gap in r²SCAN+rVV10 is usually too narrow, unless the bands are inverted, so it needn't be nearer the real one than the gap without."], "values": {"r²SCAN_gap_without_the_coupling_eV": 0.45, "r²SCAN_gap_with_the_coupling_eV": 0.12, "valence_top_at": "Γ", "conduction_bottom_at": "Z", "valence_spin_splitting_meV": 0, "valence_spin_splitting_coefficient_α_eV_Å": 0, "conduction_spin_splitting_meV": 0, "conduction_spin_splitting_coefficient_α_eV_Å": 0}, "structure": {"cell": {"a": 6.57, "c": 4.312}, "sites": [["Cs", "2e", 0, 0.5, 0.5], ["Pu", "1a", 0, 0, 0], ["O", "1b", 0, 0, 0.5], ["O", "4j", 0.2008, 0.2008, 0]], "relaxed_in": "r²SCAN+rVV10", "starting_structure": "a calculated one from the Alexandria database"}, "ground_state": {"method": "r²SCAN+rVV10", "program": "dft", "energy_above_hull_meV_per_atom": 96, "magnetic_order": "none"}, "notes_on_the_results": {"notes": ["Without the coupling, the valence edge at X has three levels within 309 meV. With it, the second pair of levels there lies 184 meV lower than the first, and the third 1.04 eV lower. The closest fit to one threefold level has a split-off energy of 921 meV. That doesn't count as a value, since levels so far apart may be unrelated, and fit by chance.", "Without the coupling, the conduction edge at Z has three levels within 800 meV. With it, the second pair of levels there lies 790 meV higher than the first, and the third 1.15 eV higher. The closest fit to one threefold level has a split-off energy of 639 meV. That doesn't count as a value, since they may be unrelated f levels of Pu."]}, "run_times": {"this_property": ["r²SCAN single point, 2 runs (8 atoms): 7 s (48 k-points) and 15 s (192 k-points) on 4 vCPUs (Intel Xeon).", "r²SCAN single point with band energies, 2 runs (8 atoms, 175 k-points): 13 s (bands at 7 k-points) and 21 s (bands at 74 k-points) on 4 vCPUs (Intel Xeon).", "r²SCAN+SOC single point with band energies (8 atoms, 72 k-points, with a search for the band edges over many further k-points): 25 s on 16 vCPUs (AMD EPYC).", "Together these used 10 vCPU-minutes."]}}